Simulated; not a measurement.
{"formula": "RbTl2In3Br6", "space_group": "C2/m", "property": "Bader charges", "method": {"name": "r²SCAN+rVV10, with Bader's analysis of the density", "program": "our DFT code", "known_error": "In our tests on over 100 crystals, our DFT code's and VASP's mean charges of an element differed by 0.01 e in the median, and by about 0.3 e at most, in perchlorates, where our DFT code's match a calculation with all the electrons."}, "notes": ["A Bader charge is not an oxidation state: in a salt it's usually smaller, and in an alloy it also counts how the atoms share the space.", "Our own script averages the atoms' charges, and gives any maximum of the density on a bond between two like atoms of a non-metal or metalloid to those atoms.", "The values leave out spin–orbit coupling.", "The remaining notes are on the crystal's structure and ground state.", "Without spin–orbit coupling, the gap in r²SCAN+rVV10 of a halide of Tl or Pb is typically about 10% too narrow.", "With spin–orbit coupling a gap in r²SCAN+rVV10 is usually too narrow, so it needn't be nearer the real one than the gap without."], "values": {"mean_charges_e": {"Rb": 0.83, "Tl": 0.66, "In": 0.72, "Br": -0.72}, "mean_basin_volumes_Å3": {"Rb": 28.6, "Tl": 33.2, "In": 32.1, "Br": 40.6}}, "structure": {"cell": {"a": 20.295, "b": 4.695, "c": 9.345, "beta": 102.39}, "sites": [["Rb", "2a", 0, 0, 0], ["Tl", "4i", 0.3325, 0, 0.6514], ["In", "2c", 0, 0, 0.5], ["In", "4i", 0.333, 0, 0.1565], ["Br", "4i", 0.1664, 0, 0.6033], ["Br", "4i", 0.171, 0, 0.1034], ["Br", "4i", 0.5018, 0, 0.2572]], "relaxed_in": "r²SCAN+rVV10", "starting_structure": "a calculated one from the Alexandria database"}, "ground_state": {"method": "r²SCAN+rVV10", "program": "our DFT code", "energy_above_hull_meV_per_atom": 60, "magnetic_order": "none"}, "run_times": {"this_property": ["Our DFT code, r²SCAN+rVV10 single point with Bader charges (12 atoms, 96 k-points): 16 s on 16 vCPUs (Intel Xeon)."]}}